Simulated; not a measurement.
{"formula": "SnP2O6", "space_group": "P2_1/c", "property": "effective masses", "method": {"name": "r²SCAN+rVV10 without spin–orbit coupling or phonons, as the bare bands' conductivity masses, averaged over each edge's carriers at 300 K", "program": "The DFT code and BoltzTraP2 26.3.1", "known_error": "We have no test on bands as narrow as its holes', whose masses depend strongly on the functional, and whose real carriers often hop as small polarons, while in our tests the electrons' masses of 12 semiconductors were 8% off HSE06's."}, "notes": ["The layers lie in the bc plane.", "A carrier's mass is the harmonic mean over directions.", "The distance to the next band is the least at one k-point, among the states within 0.1 eV of the edge.", "Spin–orbit coupling on its heavy atoms can change the masses markedly.", "Coordinates of k are in the reciprocal axes of the conventional cell.", "The remaining notes are on the crystal's structure and ground state.", "The gap in r²SCAN+rVV10 is typically 20 to 30% too narrow, by our tests."], "values": {"electron_mass_mₑ": 1.7, "electron_masses_by_direction_mₑ": {"along [101]": 1.3, "along b": 1.8, "at 16° from [10−1]": 2.6}, "electron_mass_within_layers_mₑ": 1.7, "electron_density_of_states_mass_mₑ": 2.6, "effective_density_of_conduction_states_at_300_K_per_cm3": 1e+20, "conduction_bottom_at": "near k = (0.07, 0.02, 0.3)", "distance_to_the_next_conduction_band_eV": 0.0, "hole_mass_mₑ": 5.0, "hole_masses_by_direction_mₑ": {"at 17° from c": 2.6, "at 17° from the normal to the bc plane": 8.3, "along b": 10}, "hole_mass_within_layers_mₑ": 4.3, "hole_density_of_states_mass_mₑ": 7.0, "effective_density_of_valence_states_at_300_K_per_cm3": 4.6e+20, "valence_top_at": "near k = (0.34, 0.01, −0.13)", "distance_to_the_next_valence_band_eV": 0.0}, "structure": {"cell": {"a": 5.459, "b": 12.865, "c": 7.387, "beta": 93.21}, "sites": [["Sn", "4e", 0.1204, 0.0637, 0.2295], ["P", "4e", 0.37, 0.6412, 0.9828], ["P", "4e", 0.4668, 0.6463, 0.6013], ["O", "4e", 0.1405, 0.5857, 0.9231], ["O", "4e", 0.2989, 0.555, 0.5744], ["O", "4e", 0.2986, 0.1521, -0.0101], ["O", "4e", 0.2963, 0.7445, 0.5445], ["O", "4e", 0.4717, 0.0935, 0.3673], ["O", "4e", 0.466, 0.162, 0.6865]], "relaxed_in": "r²SCAN+rVV10", "starting_structure": "a calculated one from the Alexandria database"}, "ground_state": {"method": "r²SCAN+rVV10", "program": "dft", "energy_above_hull_meV_per_atom": 21, "magnetic_order": "none"}, "run_times": {"this_property": ["r²SCAN+rVV10 single point with band energies, 7 runs (36 atoms, 24 k-points): from 7 s (bands at 2 k-points) to 68 s (bands at 263 k-points) on 16 vCPUs (AMD EPYC), summing to 4.5 min.", "BoltzTraP2, band interpolation and Boltzmann transport (36 atoms, 7 bands, 551 irreducible k-points): 19 s on 4 vCPUs (AMD EPYC).", "Together these used 73 vCPU-minutes."]}}